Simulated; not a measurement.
{"formula": "PbS", "space_group": "Fm-3m", "property": "a dopant's or impurity's charge states, levels and formation energy", "of": {"defect": "Br on S's site"}, "series": ["Guests on S's site in PbS (Fm-3m)", "Br on S's site in different crystals"], "results": {"r²SCAN+rVV10": {"method": {"name": "r²SCAN+rVV10 supercell at one k-point, searched from several starting structures in PBEsol, corrected for its size, and set against HSE06's band edges, with the energies of the states that are stable or nearly so from a larger supercell of 128 atoms at four k-points", "program": "VASP 6.6.1 for the supercells and the alignment of the band edges, and our DFT code for the host's permittivities, gap in HSE06 and competing phases, with our own scripts for the search, the relaxations and the size correction", "known_error": "As it's run here, 16 levels of single donors were 0.12 eV from measured ones on average, or 39% of their mean depth. It gave no value for 4 more, which may be the harder ones. For impurities of all sorts it missed our pass mark in Ge, since it lacked over a fifth of the levels and it often mistook the change from one guest to another: 29 levels were 24% of the gap off on average, and mostly too high. The tests of the method as it's run here weren't blind: the calculation, and our rules for which values count, were refined after results on those cases had been seen, though nothing was fitted to them. With earlier builds and no larger supercell, a blind test missed our pass mark on 20 donors, whose depths were 0.15 eV from measured ones on average (75% of the mean depth). Formation energies were checked only for 8 interstitial 3d metals in Si, and were 0.43 eV (16%) from measured ones on average, and mostly too low.", "formation_energies": "They are VASP's, all raised by 0.02 eV, which is our DFT code's difference from it on single points at a charge of +1, each with its own elements. That is because VASP's PAW files here are lighter."}, "values": {"host_band_gap_in_HSE06_eV": 0.8, "stable_charges": [1, 0], "further_charges_may_be_stable": true, "transition_levels": [{"charges": "+1/0", "rests_on": "a hydrogen-like model with r²SCAN's band mass", "above_valence_band_eV": 0.8, "below_conduction_band_eV": 0.0, "kind": "shallow donor"}], "formation_energy_with_fermi_level_at_valence_band_top_eV": {"+1": -0.35, "0": 0.45}, "formation_energy_with_fermi_level_in_mid_gap_eV": 0.05, "growth_for_these_energies": {"favours_the_defect": "most", "chemical_potentials_from_elements_at_0_K_eV": {"Br": -1.59, "S": -1.34}, "in_equilibrium_with": ["elemental Pb", "solid Pb₃SBr₄ (structure by analogy)"]}}, "bader_charges": {"method": "Bader's partition of r²SCAN+rVV10's density in our DFT code, on VASP's structures and spins, in units of e. They are usually much smaller than formal charges.", "by_the_cell's_charge": {"+1": {"guest": -0.64, "atom_that_it_replaces": -1.06, "nearest_neighbours": [{"element": "Pb", "count": 6, "mean_charge": 1.07, "in_the_perfect_crystal": 1.06}]}}}, "second_code": {"method": "Our DFT code repeated the stable states in r²SCAN+rVV10 as single points on VASP's structures and spins, with its own PAW files and its own energies of the elements. It then searched each for a lower electronic state, with the spin free and the atoms held. The structures, the band edges, any change in a larger supercell and any hydrogen-like estimate are taken from the first calculation, so those aren't checked.", "formation_energy_from_the_elements_in_mid_gap": {"VASP_eV": -0.22, "dft_eV": -0.2, "difference_as_percent": 9.4}, "search_by_charge": {"+1": "It found no state more than 0.05 eV lower."}}}, "HSE06": {"method": {"name": "HSE06 supercell at one k-point, with the atoms relaxed from where r²SCAN+rVV10 left them after a search in PBEsol, and corrected for its size, with r²SCAN+rVV10's changes of energy in a larger supercell of 128 atoms at four k-points", "program": "Our DFT code, after the semilocal runs in VASP 6.6.1, with our own scripts for the search, the relaxations and the size correction", "known_error": "As it's run here, 19 levels of single donors were 0.10 eV from measured ones on average, or 32% of their mean depth. It gave no value for 1 more, which may be the harder ones. For impurities of all sorts it missed our pass mark in Ge, since it lacked over a fifth of the levels and it often mistook the change from one guest to another: 30 levels were 24% of the gap off on average, and mostly too high. The tests of the method as it's run here weren't blind: the calculation, and our rules for which values count, were refined after results on those cases had been seen, though nothing was fitted to them. With an earlier build of VASP, no larger supercell and the atoms held, a blind test missed our pass mark on 20 donors, whose depths were 0.13 eV from measured ones on average (59% of the mean depth)."}, "values": {"host_band_gap_eV": 0.8, "stable_charges": [1, 0], "further_charges_may_be_stable": true, "transition_levels": [{"charges": "+1/0", "rests_on": "a hydrogen-like model with r²SCAN's band mass", "above_valence_band_eV": 0.8, "below_conduction_band_eV": 0.0, "kind": "shallow donor"}]}}, "DD-RSH-CAM": {"method": {"name": "DD-RSH-CAM supercell at one k-point, with the atoms relaxed from where r²SCAN+rVV10 left them after a search in PBEsol, and corrected for its size, with r²SCAN+rVV10's changes of energy in a larger supercell of 128 atoms at four k-points", "program": "Our DFT code, after the semilocal runs in VASP 6.6.1, with our own scripts for the search, the relaxations and the size correction", "known_error": "As it's run here, 20 levels of single donors were 0.15 eV from measured ones on average, or 50% of their mean depth, and mostly too deep. For impurities of all sorts it missed our pass mark in Ge, since it lacked over a fifth of the levels and it often mistook the change from one guest to another: 30 levels were 23% of the gap off on average, and mostly too high. The tests of the method as it's run here weren't blind: the calculation, and our rules for which values count, were refined after results on those cases had been seen, though nothing was fitted to them. With an earlier build of VASP, no larger supercell and the atoms held, a blind test missed our pass mark on 17 donors, whose depths were 0.19 eV from measured ones on average (79% of the mean depth)."}, "values": {"host_band_gap_eV": 0.59, "stable_charges": [1, 0], "further_charges_may_be_stable": true, "transition_levels": [{"charges": "+1/0", "rests_on": "a hydrogen-like model with r²SCAN's band mass", "above_valence_band_eV": 0.59, "below_conduction_band_eV": 0.0, "kind": "shallow donor"}]}}}, "agreement": "The functionals r²SCAN+rVV10, HSE06 and DD-RSH-CAM agree that this defect can turn positive (a donor level), and that it is stable at a charge of +1 and 0. A level counts here however deep it is, and needn't dope the crystal. Further charges may be stable in each. The one level that can be compared is (+1/0): r²SCAN+rVV10, HSE06 and DD-RSH-CAM make it shallow by the same hydrogen-like model, and differ by under 1% of the gap. These results aren't independent: the hybrids start from r²SCAN+rVV10's structures and spins, or from each other's, and try no other charge, and r²SCAN+rVV10 takes HSE06's band edges.", "formation_energy_from_the_elements_in_mid_gap": {"about": "The guest comes from its element at 0 K, and any atom that it replaces returns to its own, so no compound limits their chemical potentials. The Fermi level is in the middle of HSE06's gap, and each method has its own lowest charge there. The elements have r²SCAN's structures and magnetic orders in each method, but for weak moments and moves worth under 0.05 eV, and any change that r²SCAN found in a larger supercell is added in each. Unless it's noted otherwise, the r²SCAN and rev-vdW-DF2 values are VASP's, shifted by our DFT code's difference from it on single points in r²SCAN. The HSE06 value comes from the same code and supercells as its levels, with no dispersion forces. The rev-vdW-DF2 value comes from single points in VASP on r²SCAN's structures and spins, at each charge within 0.5 eV of the lowest in r²SCAN. HSE06's and rev-vdW-DF2's formation energies haven't been checked against measurements.", "r²SCAN+rVV10": {"program": "VASP, shifted towards our DFT code", "charge": 1, "energy_eV": -0.2}, "HSE06": {"program": "our DFT code", "charge": 1, "energy_eV": -0.28, "by_charge_with_fermi_level_at_valence_band_top_eV": {"+1": -0.68}}, "rev-vdW-DF2": {"program": "VASP, shifted towards our DFT code", "charge": 1, "energy_eV": -0.06}, "agreement": {"on_the_sign": "too near zero to tell", "spread_eV": 0.22, "spread_as_percent_of_the_mean_size": 122}}, "explaining_quantities": {"about": "These are for the first supercell, and the charges that came out stable, except those whose energy is only an estimate. Each functional relaxes from the last one's structure, and stops once it's predicted to gain under 8 meV more (16 in r²SCAN, after its first step), so distances may be a few hundredths of an Å off its own minimum, or still the last one's. One k-point can split bonds that should be equal, by as much as 6% for a soft centre in a narrow gap, and so a splitting of that size doesn't show a real distortion. A guest's move off its site may be false too. Orbitals are Kohn–Sham ones at the supercell's one k-point, which misses the band edges, and count from that functional's own valence-band top with no correction for the cell's charge, so they aren't transition levels. The nearest atoms needn't all be bonded.", "host_band_edges_on_r²SCAN+rVV10's_structure_with_the_mean_potentials_aligned": {"r²SCAN+rVV10": {"valence_band_top_eV": 0.0, "conduction_band_bottom_eV": 0.6}, "HSE06": {"valence_band_top_eV": -0.15, "conduction_band_bottom_eV": 0.66}}, "host_static_permittivity_in_r²SCAN_principal_values": [217.1, 217.1, 217.1], "r²SCAN+rVV10": {"moments_and_shares": "within VASP's atomic spheres", "nearest_atoms_of_the_replaced_atom_Å": {"Pb": [2.97, 2.97, 2.97, 2.97, 2.97, 2.97]}, "by_charge": {"+1": {"no_atom_moved_in_this_functional": true, "nearest_atoms_Å": {"Pb": [3.15, 3.15, 3.15, 3.16, 3.16, 3.16]}, "guest_off_its_site_Å": 0.0, "largest_move_of_a_host_atom_Å": 0.19, "the_cell's_moment_μB": 0, "highest_filled_orbital": {"eV": -0.39, "percent_on_the_guest": 1}, "lowest_empty_orbital": {"eV": 0.89, "percent_on_the_guest": 1}}}}, "HSE06": {"moments_and_shares": "Hirshfeld's and Voronoi's, in our DFT code", "nearest_atoms_of_the_replaced_atom_Å": {"Pb": [2.97, 2.97, 2.97, 2.97, 2.97, 2.97]}, "by_charge": {"+1": {"nearest_atoms_Å": {"Pb": [3.16, 3.16, 3.17, 3.17, 3.17, 3.17]}, "guest_off_its_site_Å": 0.01, "largest_move_of_a_host_atom_Å": 0.2, "the_cell's_moment_μB": 0, "highest_filled_orbital": {"eV": -0.44, "percent_on_the_guest": 1}, "lowest_empty_orbital": {"eV": 1.13, "percent_on_the_guest": 2}}}}, "DD-RSH-CAM": {"moments_and_shares": "Hirshfeld's and Voronoi's, in our DFT code", "nearest_atoms_of_the_replaced_atom_Å": {"Pb": [2.97, 2.97, 2.97, 2.97, 2.97, 2.97]}, "by_charge": {"+1": {"no_atom_moved_in_this_functional": true, "nearest_atoms_Å": {"Pb": [3.15, 3.15, 3.15, 3.16, 3.16, 3.16]}, "guest_off_its_site_Å": 0.0, "largest_move_of_a_host_atom_Å": 0.19, "the_cell's_moment_μB": 0, "highest_filled_orbital": {"eV": -0.47, "percent_on_the_guest": 1}, "lowest_empty_orbital": {"eV": 0.93, "percent_on_the_guest": 2}}}}}, "structure": {"host": {"relaxed_in": "r²SCAN+rVV10", "relaxed_by": "our DFT code", "cell": {"a": 5.942}, "sites": [["Pb", "4a", 0, 0, 0], ["S", "4b", 0.5, 0.5, 0.5]], "starting_structure": "a measured one from the Crystallography Open Database"}, "defect_in_r²SCAN+rVV10": {"supercell_vectors_Å": [[8.913, 0.0, -8.913], [0.0, 8.913, -8.913], [8.913, 8.913, 0.0]], "the_16_nearest_atoms_from_the_guest_by_charge_Å": {"+1": [["Pb", 0.0, -3.15, -0.01], ["Pb", 0.0, 0.0, 3.15], ["Pb", -0.01, 3.15, -0.01], ["Pb", 3.16, 0.0, 0.0], ["Pb", -0.01, 0.0, -3.16], ["Pb", -3.16, 0.0, -0.01], ["S", -2.96, 0.01, 2.96], ["S", 2.96, 0.0, -2.96], ["S", 0.01, -2.96, 2.97], ["S", -2.97, -2.97, -0.01], ["S", 2.97, -2.96, 0.0], ["S", -2.97, 2.97, 0.0], ["S", -0.01, -2.97, -2.97], ["S", 0.0, 2.97, -2.97], ["S", 0.01, 2.97, 2.97], ["S", 2.97, 2.97, 0.01]]}}}, "notes": {"on all the methods": ["Charges from +1 to −1 were calculated, in a supercell of 54 atoms whose images lie 12.6 Å apart. There, at one mean-value k-point, away from Γ, VASP relaxed 13 defect structures with PBEsol, and then, with r²SCAN+rVV10, the best at each charge that the defect held. A relaxation stops, often at its first step in the second functional, once it is predicted to gain under 4 meV more in the first or 8 meV in the second (16 after its first step), and that gain is counted. One that runs out of steps may have up to 50 meV left. The size correction (after Kumagai and Oba) uses a static permittivity of over 200. Of the structures in PBEsol, 4 began from random distortions, at a charge of +1. Where PBEsol left other forms near the best there, the lowest few were relaxed in r²SCAN+rVV10 too. That stage found no clearly lower state that is counted.", "At a charge of −1 the extra electrons spread widely from each of the search's usual starting structures that settled in PBEsol, whose conduction band lies too low. So three distorted starting structures were relaxed again at a k-point where that band lies 1.00 eV higher. None gave a settled structure with those electrons localised in the gap. A DX centre isn't ruled out.", "Only the nearest neighbours are listed, so longer bonds may be left out.", "Every value leaves out spin–orbit coupling, which in r²SCAN+rVV10 narrows the host's gap by 0.48 eV (82%).", "The host was relaxed with its symmetry kept. On a coarser k-mesh that both codes took, VASP's gap with the supercell's PAW files differs from our DFT code's in HSE06 by +0.011 eV (+1.4%), and in DD-RSH-CAM by +0.051 eV (+8.7%). The conduction-band bottom is set by our DFT code's gap, so depths below it from VASP's cells would change by as much against VASP's own.", "DD-RSH-CAM's share of exact exchange comes from the electronic permittivity in r²SCAN, and wasn't made self-consistent. Fitted to the screening in the random-phase approximation on r²SCAN's bands, its inverse range is 1.22 Å⁻¹.", "Spin–orbit coupling closes the host's gap in r²SCAN, or nearly does, and may invert its bands, so that gap's change may understate how far the edges move.", "The search can still miss a lower structure. In 91 settled defects of a random sample, twelve further random starting structures at each charge that they held lowered the least energy at some Fermi level by over 0.1 eV in 11, in r²SCAN's first supercell. The median of those falls was 0.4 eV (17% of the gap), and the largest 1.9 eV. Counting unstable charges too, 27 of 424 states fell by over 0.1 eV. This record's values include no such further random structures.", "To scale any error here, 0.1 eV is 12% of this crystal's gap in HSE06. The tests and other runs of ours that the methods' notes cite mostly used earlier builds of the programs."], "on r²SCAN+rVV10": ["Aligned by the mean electrostatic potential, HSE06's valence-band top lies 0.15 eV below r²SCAN+rVV10's, and its conduction-band bottom 0.06 eV above r²SCAN+rVV10's, whose gap is 0.60 eV with the supercell's settings. Unless it is said below, a deep level stays put while those edges move, so its depth changes by that edge's shift.", "With r²SCAN+rVV10, VASP also relaxed the states that are stable or nearly so in a larger supercell, of 128 atoms whose images lie 16.8 Å apart, and corrected them likewise. That changed their energies by 0.00 eV at +1. In that cell they and the perfect crystal were last relaxed with four k-points in place of one, which by itself changed their energies by up to 0.01 eV. The results include those changes, while the structures are the first cell's. Any other charge takes the change of the nearest one that was repeated. Counting from the valence-band top, the first cell alone gave (+1/0) shallow, under 0.01 eV from the conduction-band bottom by a hydrogen-like model.", "The level (+1/0) is shallow: no deeper state of its electron was found by a search that began in PBEsol, and a hydrogen-like model with a calculated band mass of 0.19 free-electron masses binds it by under 0.01 eV.", "At a charge of +1, it has 6 Pb at 3.16 Å, where S had 6 Pb at 2.97 Å.", "Br₂ is taken as no richer than at 1000 K and 1 bar, and all else is at 0 K. With the Fermi level less than 0.35 eV above the valence-band top its energy is below zero, so it would form until it had pushed the Fermi level back.", "The chemical potentials rest on energies at 0 K in r²SCAN+rVV10, by our DFT code, of the elements, the host and any competing phases, each relaxed within its symmetry and searched for lower magnetic states in small cells. Those phases were picked from lists of known and predicted crystals by earlier calculations and learned potentials' estimates, so one may have been missed. Unmeasured cells that seem to be only the host with a little of the guest weren't counted.", "The potentials depend on a compound of which our lists have no measured structure. If it isn't really so stable, the defect would usually cost less."], "on HSE06": ["Our DFT code then relaxed the perfect cell and two of the defect's structures in HSE06, on the same lattice but without dispersion forces. The perfect cell's atoms hardly moved. The valence-band top is the perfect cell's highest level, moved by HSE06's step from its k-point to the true top, and the gap of 0.8 eV is HSE06's by our DFT code.", "At each structure's end our DFT code searched for a lower electronic state, with the net spin free. The atoms were held in that search, so it can miss a state that is lower only once they have moved. For the states that count it found none more than 0.03 eV lower.", "With r²SCAN+rVV10, VASP also relaxed the states that are stable or nearly so in a larger supercell, of 128 atoms whose images lie 16.8 Å apart, and corrected them likewise. That changed their energies by 0.00 eV at +1. In that cell they and the perfect crystal were last relaxed with four k-points in place of one, which by itself changed their energies by up to 0.01 eV. HSE06 wasn't run in that cell, and its energies at those charges are given the same changes. Any other charge takes the change of the nearest one that was repeated.", "As the Fermi level rises through the gap, the defect's charge goes from +1 to 0. (+1/0) is shallow: no deeper state of its electron was found, and a hydrogen-like model with a calculated band mass of 0.19 free-electron masses binds it by under 0.01 eV. No negative state was found to be stable in the gap.", "Counting from the valence-band top, the study from r²SCAN+rVV10's energies, in the same gap, has (+1/0) shallow, under 0.01 eV from the conduction-band bottom by a hydrogen-like model.", "At a charge of +1, it has 6 Pb at 3.17 Å, where S had 6 Pb at 2.97 Å.", "In HSE06 some of the charge is in a band at a charge of 0, so that state is left out.", "The defect's own relaxation in HSE06 gained 0.00 eV at +1.", "These further numbers aren't settled. A state at a charge of 0 isn't counted, since some of the charge is in a band. If it is counted, then by HSE06's own states, at +1 and 0, (+1/0) lies 0.21 eV inside the conduction band. The energy of so spread an electron depends on the cell. At its one k-point, the perfect crystal's lowest empty level lies 0.35 eV above the conduction-band bottom, and the electron gains up to 0.09 eV by exchange with itself.", "A shallow level's depth isn't the hybrid's own, since the model takes the mass and permittivity that the study in r²SCAN used."], "on DD-RSH-CAM": ["Our DFT code then relaxed the perfect cell and two of the defect's structures in DD-RSH-CAM, on the same lattice but without dispersion forces. The perfect cell's atoms hardly moved. The valence-band top is the perfect cell's highest level, moved by DD-RSH-CAM's step from its k-point to the true top, and the gap of 0.6 eV is DD-RSH-CAM's by our DFT code. DD-RSH-CAM's share of exact exchange falls from 100% at short range to 7% at long range, which is the inverse of the crystal's electronic permittivity, and is half way between at 0.4 Å.", "At each structure's end our DFT code searched for a lower electronic state, with the net spin free. The atoms were held in that search, so it can miss a state that is lower only once they have moved. For the states that count it found none more than 0.03 eV lower.", "With r²SCAN+rVV10, VASP also relaxed the states that are stable or nearly so in a larger supercell, of 128 atoms whose images lie 16.8 Å apart, and corrected them likewise. That changed their energies by 0.00 eV at +1. In that cell they and the perfect crystal were last relaxed with four k-points in place of one, which by itself changed their energies by up to 0.01 eV. DD-RSH-CAM wasn't run in that cell, and its energies at those charges are given the same changes. Any other charge takes the change of the nearest one that was repeated.", "As the Fermi level rises through the gap, the defect's charge goes from +1 to 0. (+1/0) is shallow: no deeper state of its electron was found, and a hydrogen-like model with a calculated band mass of 0.19 free-electron masses binds it by under 0.01 eV. No negative state was found to be stable in the gap.", "Counting from the valence-band top, the study from r²SCAN+rVV10's energies, in HSE06's gap of 0.8 eV, has (+1/0) shallow, under 0.01 eV from the conduction-band bottom by a hydrogen-like model.", "At a charge of +1, it has 6 Pb at 3.16 Å, where S had 6 Pb at 2.97 Å.", "In DD-RSH-CAM some of the charge is in a band at a charge of 0, so that state is left out.", "The defect's own relaxation in DD-RSH-CAM gained 0.00 eV at +1.", "These further numbers aren't settled. A state at a charge of 0 isn't counted, since some of the charge is in a band. If it is counted, then by DD-RSH-CAM's own states, at +1 and 0, (+1/0) lies 0.19 eV inside the conduction band. The energy of so spread an electron depends on the cell. At its one k-point, the perfect crystal's lowest empty level lies 0.37 eV above the conduction-band bottom, and the electron gains up to 0.12 eV by exchange with itself.", "A shallow level's depth isn't the hybrid's own, since the model takes the mass and permittivity that the study in r²SCAN used."]}, "run_times": ["HSE06 single point, with a search for lower states, in our DFT code (54 atoms): 236 s on 8 vCPUs (AMD EPYC).", "HSE06 relaxation, with a search for lower states, in our DFT code, 3 runs (54 atoms): 85 to 349 s each on 8 vCPUs (AMD EPYC).", "HSE06 band edges of the host in our DFT code (2 atoms): 5 s on 16 vCPUs (AMD EPYC).", "DD-RSH-CAM single point, with a search for lower states, in our DFT code (54 atoms): 211 s on 8 vCPUs (AMD EPYC).", "DD-RSH-CAM relaxation, with a search for lower states, in our DFT code, 3 runs (54 atoms): 161 to 264 s each on 8 vCPUs (AMD EPYC).", "DD-RSH-CAM band edges of the host in our DFT code (2 atoms): 6 s on 16 vCPUs (AMD EPYC).", "HSE06 single point of a reference in our DFT code, 2 runs (4 to 32 atoms): 9 to 44 s each on 8 vCPUs (AMD EPYC).", "r²SCAN+rVV10 single point, with a search for lower states, in our DFT code, 2 runs (54 atoms): 29 to 56 s each on 8 vCPUs (AMD EPYC, Intel Xeon).", "r²SCAN+rVV10 single point of a reference in our DFT code, 2 runs (4 to 32 atoms): 5 to 7 s each on 8 vCPUs (AMD EPYC, Intel Xeon)."]}